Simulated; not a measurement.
{"formula": "Sc3Ir4Al", "space_group": "Pmmm", "property": "surface energy and work function", "of": {"face": "(0 1 0)", "terminations": ["ScIr2Al, with Sc2Ir2 at 2.23 Å beneath it as cut", "Sc2Ir2, with ScIr2Al at 2.23 Å beneath it as cut"]}, "method": {"name": "r²SCAN on a slab", "program": "dft", "known_error": "In our r²SCAN tests, work functions were 0.2 eV too low on average and up to 0.7 (37 faces of 16 crystals), and five elements' mean surface energies within 21% of measurement; compounds' are untested."}, "notes": ["The surface stress is rough: in our test on one face of a metal, it went from 0.8 to 1.9 N/m with the mesh and the thickness.", "The slab's two sides differ, so its energy and stress are their means, and any pair of numbers is in the order of the terminations.", "The slab is bare and stoichiometric. A learned potential (PET-OMat) chose its cut and starting positions, from which r²SCAN relaxed it, with its middle held. A reconstruction may have been missed, and no other thickness was tried.", "The values leave out spin–orbit coupling."], "structure": {"cell": {"a": 3.178, "b": 4.454, "c": 8.899}, "sites": [["Sc", "1a", 0, 0, 0], ["Sc", "2r", 0, 0.5, 0.2562], ["Ir", "1f", 0.5, 0.5, 0], ["Ir", "1h", 0.5, 0.5, 0.5], ["Ir", "2s", 0.5, 0, 0.2611], ["Al", "1c", 0, 0, 0.5]], "relaxed_in": "r²SCAN", "starting_structure": "a calculated one from the Alexandria database", "slab": {"atoms": 24, "thickness_A": 13.4, "surface_cell": {"a": 3.18, "b": 8.9, "gamma": 90.0}}}, "values": {"mean_surface_energy_J_per_m2": 2.15, "work_function_eV": [4.52, 4.23], "mean_tensile_surface_stress_averaged_over_directions_N_per_m": 3.4, "outer_atoms_move_out_from_slab_middle_A": [{"Sc": 0.19, "Ir": -0.07, "Al": -0.1}, {"Sc": 0.11, "Ir": {"least": -0.24, "greatest": -0.1}}]}, "ground_state": {"method": "r²SCAN", "program": "dft", "energy_above_hull_meV_per_atom": 26, "magnetic_order": "none"}, "notes_on_the_results": {"notes": ["The cut breaks 21.2 Sc–Ir (2.74 Å), 14.1 Ir–Ir (3.08 to 3.22 Å), 7.1 Ir–Al (2.74 Å), 7.1 Sc–Al (3.11 Å) and 7.1 Sc–Sc (3.19 Å) bonds per nm², for the two new faces together."]}, "run_times": {"this_property": ["The learned potential PET-OMat, first guess at the structure, which DFT may not use (8 atoms): 12 s on 4 vCPUs (Intel Xeon).", "The learned potential PET-OMat, screening and relaxations of candidate slabs, 4 runs (at most 112 atoms): from 23 s (1 face) to 3.0 min (12 faces) on 16 vCPUs, summing to 4.8 min.", "r²SCAN relaxation in a fixed cell, 4 runs (cell with vacuum): from 59 s (16 atoms, 108 k-points, 5 steps) to 7.1 min (48 atoms, 24 k-points, 6 steps) on 16 vCPUs (Intel Xeon), summing to 12 min.", "r²SCAN single point, 6 runs: from 35 s (8 atoms, 1,734 k-points) to 4.1 min (48 atoms, 54 k-points, cell with vacuum) on 16 vCPUs (Intel Xeon), summing to 11 min.", "r²SCAN single point, 3 runs: from 26 s (8 atoms, 1,785 k-points) to 50 s (24 atoms, 119 k-points, cell with vacuum) on 4 vCPUs, summing to 1.9 min.", "r²SCAN relaxation in a fixed cell (24 atoms, 60 k-points, cell with vacuum, 4 steps): 4 s on one H100 GPU.", "Together these used 7.5 vCPU-hours and 4 s of an H100.", "These runs were for 5 cuts of its faces together."]}}